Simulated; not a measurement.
{"formula": "CaCu(AsO4)(OH)", "space_group": "P2_12_12_1", "property": "effective masses", "method": {"name": "r²SCAN without spin–orbit coupling or phonons, as the bare bands' conductivity masses, averaged over each edge's carriers at 300 K", "program": "The DFT code and BoltzTraP2 26.3.1"}, "notes": ["A carrier's mass is the harmonic mean over directions.", "The distance to the next band is the least at one k-point, among the states within 0.1 eV of the edge.", "The moments are held in their order, which a real crystal may have lost at 300 K. Another order, even of nearly the same energy, can halve or double a heavy mass.", "The remaining notes are on the crystal's structure and ground state.", "r²SCAN can choose the wrong magnetic order, or give one to a crystal that really has none."], "caution": "Some of these results are doubtful; see the notes after them.", "structure": {"cell": {"a": 5.81, "b": 7.35, "c": 9.311}, "sites": [["Ca", "4a", 0.0212, 0.1335, 0.1772], ["Cu", "4a", 0.2509, 0.2542, 0.499], ["H", "4a", -0.0146, 0.4915, 0.0185], ["As", "4a", 0.0157, 0.6178, 0.6661], ["O", "4a", 0.0036, 0.11, 0.4322], ["O", "4a", 0.0038, 0.9371, 0.9533], ["O", "4a", 0.0881, 0.7907, 0.5554], ["O", "4a", 0.2363, 0.1387, 0.7464], ["O", "4a", 0.2437, 0.5995, 0.7776]], "relaxed_in": "r²SCAN", "starting_structure": "a measured one from the Crystallography Open Database"}, "values": {"electron_mass_mₑ": 6.4, "electron_masses_by_direction_mₑ": {"along c": 4.9, "along b": 7.5, "along a": 7.8}, "electron_density_of_states_mass_mₑ": 4.3, "effective_density_of_conduction_states_at_300_K_per_cm3": 2.3e+20, "distance_to_the_next_conduction_band_of_its_spin_eV": 0.02, "hole_mass_mₑ": 5.1, "hole_masses_by_direction_mₑ": {"along c": 3.8, "along b": 4.5, "along a": 9.8}, "hole_density_of_states_mass_mₑ": 5.0, "effective_density_of_valence_states_at_300_K_per_cm3": 2.8e+20, "distance_to_the_next_valence_band_of_its_spin_eV": 0.03}, "ground_state": {"method": "r²SCAN", "program": "dft", "energy_above_hull_meV_per_atom": 0, "magnetic_order": "antiferromagnetic"}, "notes_on_the_results": {"notes": ["The gap of these bands, 1.33 eV, is well under HSE06's, 4.00, but HSE06 can overstate the gaps of such compounds, so either may be the nearer.", "The magnetic cell is twice as large as the crystal's primitive cell. That folds the bands, so the next band can be the same one, brought from another wavevector.", "The remaining notes are on the crystal's structure and ground state.", "Without a U, the gap in r²SCAN of a compound with moments on an open d shell can be several times too narrow."], "on_the_method": {"known_error": "We have no test on magnets or on bands as narrow as its electrons' and holes', whose masses depend strongly on the functional, and whose real carriers often hop as small polarons."}}, "run_times": {"this_property": ["r²SCAN single point with band energies, 7 runs (72 atoms, 64 k-points, spin-polarised): from 2.3 min (bands at 26 k-points) to 9.4 min (bands at 178 k-points) on 16 vCPUs (AMD EPYC), summing to 52 min.", "BoltzTraP2, band interpolation and Boltzmann transport (72 atoms, 20 bands, 242 irreducible k-points): 5 s on 4 vCPUs (AMD EPYC).", "Together these used 14 vCPU-hours."]}}